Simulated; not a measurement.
{"formula": "Y2Ni4GaSi3", "space_group": "P-4m2", "property": "electric field gradients and quadrupole couplings", "method": {"name": "r²SCAN", "program": "our DFT code", "known_error": "In our tests on 74 crystals, 83 quadrupole couplings of various elements lay typically 10% from the measured ones, and within 25% four times in five, though small ones can be far off."}, "notes": ["The gradients are for atoms at rest. Vzz is the tensor's principal value of largest size. A coupling is the size of eQVzz/h, for the isotope's tabulated quadrupole moment Q (Stone, IAEA, INDC(NDS)-0833, 2021). A site's number counts its element's sites in the structure's order."], "caution": "Some of these results are doubtful; see the notes after them.", "values": {"sites": {"Y": {"Vzz_1e21_V_per_m2": 3.33, "asymmetry": 0.33}, "Ni1": {"Vzz_1e21_V_per_m2": -0.59, "asymmetry": 0.0, "isotope": "61Ni", "quadrupole_coupling_size_MHz": 2.32, "highest_NQR_line_MHz": 1.16}, "Ni2": {"Vzz_1e21_V_per_m2": -0.29, "asymmetry": 0.0, "isotope": "61Ni", "quadrupole_coupling_size_MHz": 1.15, "highest_NQR_line_MHz": 0.577}, "Ni3": {"Vzz_1e21_V_per_m2": -0.56, "asymmetry": 0.11, "isotope": "61Ni", "quadrupole_coupling_size_MHz": 2.19, "highest_NQR_line_MHz": 1.1}, "Ga": {"Vzz_1e21_V_per_m2": -5.09, "asymmetry": 0.0, "Vzz_axis": "along c", "isotope": "69Ga", "quadrupole_coupling_size_MHz": 21.1, "highest_NQR_line_MHz": 10.5}, "Si1": {"Vzz_1e21_V_per_m2": -2.09, "asymmetry": 0.0}, "Si2": {"Vzz_1e21_V_per_m2": 0.11, "asymmetry": 0.81}}}, "structure": {"cell": {"a": 3.954, "c": 9.569}, "sites": [["Y", "2g", 0, 0.5, 0.2481], ["Ni", "1a", 0, 0, 0], ["Ni", "1b", 0.5, 0.5, 0], ["Ni", "2g", 0, 0.5, 0.6346], ["Ga", "1c", 0.5, 0.5, 0.5], ["Si", "1d", 0, 0, 0.5], ["Si", "2g", 0, 0.5, 0.8733]], "relaxed_in": "r²SCAN", "starting_structure": "a calculated one from the Alexandria database"}, "ground_state": {"method": "r²SCAN", "program": "our DFT code", "energy_above_hull_meV_per_atom": 5, "magnetic_order": "none"}, "notes_on_the_results": {"notes": ["By Löwdin's projections, Ga's p orbital along the axis of Vzz holds 0.97 electrons, and the two across it 0.77 each on average. These counts move charge from anions to cations, so they compare only between sites with like neighbours, and to about 0.03 electron. In our tests an imbalance of under 0.2 electron followed the gradient poorly.", "The gradient at Ni1, Ni2 and Ni3 is less sure than the known error says. In our repeats of gradients over 0.3 × 10²¹ V/m² that passed our other checks, our DFT code's and VASP's sizes differed by over a quarter at 17 of 48 sites of Ni and 12 of 44 of Ir, against 4% of all others.", "At Y, Ni1, Ni2, Ni3, Si1 and Si2, a coarser mesh of k-points may change the gradient by up to a quarter, or by 0.04 × 10²¹ V/m² where it is small.", "Where the asymmetry is near 1, Vzz's sign and axis say little."]}, "run_times": {"this_property": ["Our DFT code, r²SCAN single point with electric field gradients (10 atoms, 2,700 k-points): 39 s on 16 vCPUs (AMD EPYC).", "Our DFT code, r²SCAN single point with electric field gradients (10 atoms, 1,280 k-points): 67 s on 4 vCPUs (AMD EPYC).", "Our DFT code, r²SCAN single point (10 atoms, 588 k-points): 46 s on 4 vCPUs (AMD EPYC).", "Together these used 18 vCPU-minutes."]}}